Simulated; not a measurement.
{"material": "CuAu(101) on WSi₂(001) (molybdenum disilicide structure)", "family": "metal films on silicides and a germanide", "design": {"metal": "CuAu(101)", "substrate": "WSi2(001)"}, "interface": "CuAu(101) on WSi₂(001) (molybdenum disilicide structure)", "metal_structure": "L1₀", "model": "A clean film on a clean face, at 0 K. It is strained to a common cell with at least six of its atoms to a layer, and never to a smaller one or a multiple of that, even where the two lattices match, so it usually meets the face at many different sites. The work of adhesion is the work to part them, or twice the metal's surface energy if that is less. The contact angle follows from it by the Young–Dupré equation.", "method": "r²SCAN+rVV10 with PAW at 450 eV, in the DFT code. The learned potential PET-MAD searched for the face's reconstruction and the film's placing, and DFT relaxed the lowest that it found, with the ceramic's lower half held and the film's outer layers rigid. There is no dipole correction. Each material's crystal and surface energy, and an insulator's band edges, were calculated once beforehand, and aren't among this design's timed runs.", "check_against_measurements": {"summary": "No measurement of wetting was found for these crystals, so the values are unchecked. On insulating oxides and halides, the same method's changes were 0.73 J/m² off, against 0.84 for predicting none.", "properties": {}}, "warnings": ["The film is perfectly ordered, and none of its elements is let gather at a face. Its contact angle is only formal."], "work_of_adhesion_J_per_m2": 2.65, "work_to_part_J_per_m2": 2.65, "work_to_part_before_sides_relax_J_per_m2": 2.98, "work_to_part_by_PET_MAD_J_per_m2": 1.94, "given_back_as_sides_relax_J_per_m2": {"film": 0.28, "ceramic": 0.04}, "contact_angle_degrees": 28, "metal_surface_energy_J_per_m2": 1.41, "ceramic_surface_energy_mean_of_both_faces_J_per_m2": 2.97, "first_layer_above_highest_ceramic_atom_angstrom": 1.95, "first_layer_to_nearest_ceramic_atom": {"Au–Si": {"least_angstrom": 2.42, "mean_angstrom": 2.51, "film_atoms": 5, "film_atoms_near_the_least": 5, "near_means_within_angstrom": 0.35}, "Au–W": {"least_angstrom": 3.32, "mean_angstrom": 3.63, "film_atoms": 5, "film_atoms_near_the_least": 3, "near_means_within_angstrom": 0.35}, "Cu–Si": {"least_angstrom": 2.29, "mean_angstrom": 2.34, "film_atoms": 5, "film_atoms_near_the_least": 5, "near_means_within_angstrom": 0.35}, "Cu–W": {"least_angstrom": 2.99, "mean_angstrom": 3.36, "film_atoms": 5, "film_atoms_near_the_least": 3, "near_means_within_angstrom": 0.35}}, "in_the_top_angstrom_of_a_cell_of_the_bare_face": "1 Si", "area_angstrom2": 61.6, "film_principal_strains": [-0.0007, -0.0441], "angle_as_laid_between_film_shortest_in_plane_bond_and_face_shortest_repeat_degrees": 14.0, "k_mesh": [6, 2, 1], "crystals": ["WSi₂ is indexed in I4/mmm, with a = 3.205 Å, c = 7.796 Å, as DFT relaxed it. It started from the Crystallography Open Database's entry 1532195, which PET-MAD relaxed first.", "CuAu is indexed in P4/mmm, with a = 2.845 Å, c = 3.533 Å, as DFT relaxed it. It started from the Crystallography Open Database's entry 9004223, which PET-MAD relaxed first."], "structure_relaxed_by_PET_MAD": {"cell_angstrom": [[3.205, 3.205, 0.0], [-9.616, 9.616, 0.0], [0.0, 0.0, 30.28]], "elements": ["Si", "Si", "Si", "Si", "Si", "Si", "W", "W", "W", "W", "W", "W", "Si", "Si", "Si", "Si", "Si", "Si", "Si", "Si", "Si", "Si", "Si", "Si", "W", "W", "W", "W", "W", "W", "Si", "Si", "Si", "Si", "Si", "Si", "Si", "Si", "Si", "Si", "Si", "Si", "W", "W", "W", "W", "W", "W", "Si", "Si", "Si", "Si", "Si", "Si", "Cu", "Cu", "Cu", "Cu", "Cu", "Au", "Au", "Au", "Au", "Au", "Cu", "Cu", "Cu", "Cu", "Cu", "Au", "Au", "Au", "Au", "Au", "Cu", "Cu", "Cu", "Cu", "Cu", "Au", "Au", "Au", "Au", "Au", "Cu", "Cu", "Cu", "Cu", "Cu", "Au", "Au", "Au", "Au", "Au"], "positions_angstrom": [[-4.808, 8.013, 5.5], [-4.808, 11.219, 5.5], [-1.603, 4.808, 5.5], [-1.603, 8.013, 5.5], [1.602, 1.603, 5.5], [1.602, 4.808, 5.5], [-6.411, 6.411, 6.761], [-6.411, 9.616, 6.761], [-3.206, 3.206, 6.761], [-3.206, 6.411, 6.761], [-0.0, 0.0, 6.761], [-0.0, 3.206, 6.761], [-4.808, 8.014, 8.028], [-8.014, 8.014, 8.028], [-1.603, 4.808, 8.028], [-4.808, 4.808, 8.028], [1.603, 1.603, 8.028], [-1.603, 1.603, 8.028], [-6.411, 6.411, 9.328], [-6.411, 9.616, 9.328], [-3.205, 3.206, 9.328], [-3.205, 6.411, 9.328], [-0.0, 0.0, 9.328], [0.0, 3.206, 9.328], [-4.808, 8.014, 10.631], [-8.014, 8.014, 10.631], [-1.603, 4.808, 10.631], [-4.808, 4.808, 10.631], [1.603, 1.603, 10.631], [-1.603, 1.603, 10.631], [-6.413, 6.411, 11.939], [-6.407, 9.617, 11.935], [-3.204, 3.204, 11.928], [-3.21, 6.407, 11.93], [0.008, 0.002, 11.922], [0.004, 3.207, 11.926], [-4.813, 8.015, 13.26], [-4.797, 11.218, 13.266], [-1.602, 4.807, 13.242], [-1.613, 7.999, 13.245], [1.615, 1.609, 13.234], [1.608, 4.814, 13.239], [-3.206, 9.611, 14.551], [-6.407, 9.632, 14.521], [0.008, 6.404, 14.515], [-3.221, 6.388, 14.503], [3.214, 3.22, 14.482], [0.01, 3.216, 14.48], [-4.814, 8.014, 15.817], [-4.837, 11.271, 15.845], [-1.586, 4.793, 15.805], [-1.637, 7.918, 15.771], [1.576, 1.638, 15.778], [1.649, 4.788, 15.816], [-0.101, 7.049, 17.357], [-2.347, 9.392, 17.401], [-4.122, 11.133, 18.064], [-6.092, 13.01, 17.341], [-7.95, 14.872, 18.07], [0.373, 9.78, 17.665], [-1.504, 11.704, 18.217], [-3.408, 13.602, 17.693], [-5.4, 15.518, 18.009], [-7.353, 17.464, 18.176], [1.14, 8.77, 20.346], [-0.631, 10.553, 20.367], [-2.738, 12.53, 20.316], [-4.611, 14.373, 20.243], [-6.521, 16.319, 20.35], [-1.331, 8.084, 19.68], [-3.278, 9.917, 20.258], [-5.293, 11.833, 20.258], [-7.19, 13.74, 20.273], [-9.125, 15.747, 20.252], [-0.793, 6.695, 22.564], [-2.716, 8.618, 22.564], [-4.64, 10.542, 22.564], [-6.563, 12.465, 22.564], [-8.486, 14.388, 22.564], [-0.152, 9.26, 22.564], [-2.075, 11.183, 22.564], [-3.998, 13.106, 22.564], [-5.922, 15.029, 22.564], [-7.845, 16.953, 22.564], [0.468, 7.956, 24.78], [-1.455, 9.88, 24.78], [-3.378, 11.803, 24.78], [-5.302, 13.726, 24.78], [-7.225, 15.649, 24.78], [-2.096, 7.315, 24.78], [-4.02, 9.238, 24.78], [-5.943, 11.162, 24.78], [-7.866, 13.085, 24.78], [-9.789, 15.008, 24.78]]}, "structure_relaxed_by_DFT": {"cell_angstrom": [[3.205, 3.205, 0.0], [-9.616, 9.616, 0.0], [0.0, 0.0, 30.28]], "elements": ["Si", "Si", "Si", "Si", "Si", "Si", "W", "W", "W", "W", "W", "W", "Si", "Si", "Si", "Si", "Si", "Si", "Si", "Si", "Si", "Si", "Si", "Si", "W", "W", "W", "W", "W", "W", "Si", "Si", "Si", "Si", "Si", "Si", "Si", "Si", "Si", "Si", "Si", "Si", "W", "W", "W", "W", "W", "W", "Si", "Si", "Si", "Si", "Si", "Si", "Cu", "Cu", "Cu", "Cu", "Cu", "Au", "Au", "Au", "Au", "Au", "Cu", "Cu", "Cu", "Cu", "Cu", "Au", "Au", "Au", "Au", "Au", "Cu", "Cu", "Cu", "Cu", "Cu", "Au", "Au", "Au", "Au", "Au", "Cu", "Cu", "Cu", "Cu", "Cu", "Au", "Au", "Au", "Au", "Au"], "positions_angstrom": [[-4.808, 8.013, 5.5], [-4.808, 11.219, 5.5], [-1.603, 4.808, 5.5], [-1.603, 8.013, 5.5], [1.602, 1.603, 5.5], [1.602, 4.808, 5.5], [-6.411, 6.411, 6.761], [-6.411, 9.616, 6.761], [-3.206, 3.206, 6.761], [-3.206, 6.411, 6.761], [-0.0, 0.0, 6.761], [-0.0, 3.206, 6.761], [-4.808, 8.014, 8.028], [-8.014, 8.014, 8.028], [-1.603, 4.808, 8.028], [-4.808, 4.808, 8.028], [1.603, 1.603, 8.028], [-1.603, 1.603, 8.028], [-6.411, 6.411, 9.328], [-6.411, 9.616, 9.328], [-3.205, 3.206, 9.328], [-3.205, 6.411, 9.328], [0.0, 0.0, 9.328], [0.0, 3.206, 9.328], [-4.808, 8.014, 10.631], [-8.014, 8.014, 10.631], [-1.603, 4.808, 10.631], [-4.808, 4.808, 10.631], [1.603, 1.603, 10.631], [-1.603, 1.603, 10.631], [-6.412, 6.403, 11.947], [-6.41, 9.617, 11.939], [-3.21, 3.203, 11.943], [-3.215, 6.398, 11.943], [0.005, 0.001, 11.922], [0.003, 3.206, 11.939], [-4.818, 8.004, 13.246], [-4.794, 11.211, 13.244], [-1.605, 4.796, 13.242], [-1.632, 7.982, 13.252], [1.612, 1.611, 13.213], [1.605, 4.816, 13.241], [-3.223, 9.605, 14.563], [-6.408, 9.627, 14.521], [0.003, 6.389, 14.547], [-3.243, 6.367, 14.525], [3.22, 3.212, 14.473], [0.02, 3.206, 14.518], [-4.845, 8.009, 15.809], [-4.892, 11.302, 15.835], [-1.598, 4.78, 15.81], [-1.69, 7.875, 15.789], [1.61, 1.604, 15.767], [1.698, 4.729, 15.838], [-0.098, 7.303, 17.432], [-2.161, 9.434, 17.44], [-3.96, 11.23, 17.941], [-5.967, 13.122, 17.42], [-7.865, 15.107, 17.994], [0.423, 9.898, 17.801], [-1.408, 11.886, 18.126], [-3.372, 13.756, 17.799], [-5.335, 15.728, 17.852], [-7.237, 17.652, 18.121], [1.184, 8.835, 20.28], [-0.625, 10.652, 20.278], [-2.69, 12.605, 20.256], [-4.604, 14.466, 20.133], [-6.483, 16.387, 20.263], [-1.304, 8.161, 19.788], [-3.262, 10.011, 20.191], [-5.257, 11.918, 20.12], [-7.161, 13.813, 20.15], [-9.08, 15.81, 20.194], [-0.801, 6.728, 22.446], [-2.724, 8.652, 22.446], [-4.648, 10.575, 22.446], [-6.571, 12.498, 22.446], [-8.494, 14.422, 22.446], [-0.16, 9.293, 22.446], [-2.083, 11.216, 22.446], [-4.006, 13.139, 22.446], [-5.93, 15.063, 22.446], [-7.853, 16.986, 22.446], [0.46, 7.99, 24.662], [-1.463, 9.913, 24.662], [-3.386, 11.836, 24.662], [-5.31, 13.759, 24.662], [-7.233, 15.683, 24.662], [-2.104, 7.349, 24.662], [-4.028, 9.272, 24.662], [-5.951, 11.195, 24.662], [-7.874, 13.118, 24.662], [-9.797, 15.042, 24.662]]}, "run_times": ["search of a film's placings with PET-MAD (94 atoms): 85 s on 16 vCPUs (AMD EPYC).", "r²SCAN+rVV10 relaxation of a slab, 5 runs (40 to 94 atoms): 44 to 353 s each on 16 vCPUs (AMD EPYC, Intel Xeon)."]}